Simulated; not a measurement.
{"formula": "NaFe(SO4)F·2H2O", "space_group": "P2_1/m", "property": "surface energy and band edges", "of": {"face": "(0 0 1)", "termination": "O, with O at 0.30 Å and 2 H at 0.48 Å beneath it as cut"}, "method": {"name": "r²SCAN+U (U = 2.5 eV on Fe) on a slab, with HSE06 for the band edges that are marked so", "program": "dft", "known_error": "Magnets with a gap are untested, and on ten faces of other crystals ionisation energies were on average 0.8 eV too low in r²SCAN and 0.4 eV off in HSE06, and up to 1.7 and 1.1 too low. No slab in those tests had a U."}, "notes": ["The slab was started in the crystal's magnetic order, and no other was tried at the face.", "The moments are sizes, for each element's outermost atoms, however deep those lie. Each is within a sphere whose radius is about 0.4 of its atom's shortest bond, so a change in that bond at the face changes the value by that alone.", "In the slab's middle, the orbitals that have a U started from the crystal's own filling. Near its faces they went on from a thinner slab's, which had started from that too. The free atoms were slightly shaken. The outer ions' other fillings weren't searched, and one may lie lower.", "The slab is bare and stoichiometric. A learned potential (PET-OMat) chose its cut and starting positions, from which r²SCAN+U relaxed it, with its middle held. A reconstruction may have been missed.", "The remaining notes are on the crystal's structure and ground state.", "In our tests on oxides, the gap in r²SCAN with a U missed measured ones by 0.5 eV on average, and was about as often too wide as too narrow.", "r²SCAN+U can choose the wrong magnetic order, or give one to a crystal that really has none."], "caution": "Some of these results are doubtful; see the notes after them.", "structure": {"cell": {"a": 5.739, "b": 7.355, "c": 7.246, "beta": 113.65}, "sites": [["Na", "2e", 0.3718, 0.25, 0.7986], ["Fe", "2a", 0, 0, 0], ["H", "4f", 0.3037, 0.5913, 0.3807], ["H", "4f", 0.4311, 0.0685, 0.3113], ["S", "2e", 0.8442, 0.25, 0.3039], ["O", "2e", 0.1061, 0.25, 0.4527], ["O", "2e", 0.6621, 0.25, 0.4071], ["O", "4f", 0.2143, 0.5859, 0.8274], ["O", "4f", 0.3399, 0.5469, 0.2681], ["F", "2e", 0.1197, 0.25, 0.9704]], "relaxed_in": "r²SCAN+U (U = 2.5 eV on Fe)", "starting_structure": "a calculated one from the Materials Project", "slab": {"atoms": 84, "thickness_A": 19.9, "surface_cell": {"a": 5.74, "b": 7.36, "gamma": 90.0}}}, "values": {"surface_energy_J_per_m2": 0.25, "ionisation_energy_eV": 5.62, "electron_affinity_eV": 2.03, "ionisation_energy_hse06_eV": 5.9, "electron_affinity_hse06_eV": 1.61, "gap_at_face_eV": 3.6, "tensile_surface_stress_averaged_over_directions_N_per_m": 0.1, "outer_atoms_move_out_from_slab_middle_A": {"O": -0.16}, "moment_within_spheres_of_topmost_atoms_μB": {"Fe": 3.43}, "their_moment_within_spheres_in_the_crystal_μB": {"Fe": 3.44}}, "ground_state": {"method": "r²SCAN+U", "program": "dft", "energy_above_hull_meV_per_atom": 0, "magnetic_order": "antiferromagnetic"}, "notes_on_the_results": {"notes": ["In HSE06 the crystal and the slab may have their open shells in different states, so its band edges are less sure.", "The cut breaks 4.7 Na–O (2.35 Å) bonds per nm², besides 9.5 H···O (1.88 Å) hydrogen bonds, for the two new faces together."]}, "run_times": {"this_property": ["The learned potential PET-OMat, first guess at the structure, which DFT may not use (28 atoms): 11 s on 4 vCPUs (AMD EPYC).", "The learned potential PET-OMat, screening and relaxations of candidate slabs, 4 runs: from 3.1 min (at most 96 atoms, 1 face) to 14 min (at most 200 atoms, 6 faces) on 16 vCPUs (AMD EPYC), summing to 31 min.", "r²SCAN+U relaxation in a fixed cell, 9 runs (spin-polarised): from 40 s (28 atoms, 42 k-points, 6 steps) to 9.2 min (84 atoms, 6 k-points, cell with vacuum, 15 steps) on 16 vCPUs (AMD EPYC), summing to 29 min.", "r²SCAN+U single point, 12 runs (spin-polarised): from 12 s (28 atoms, 45 k-points) to 2.1 min (140 atoms, 6 k-points, cell with vacuum) on 16 vCPUs (AMD EPYC), summing to 8.5 min.", "r²SCAN+U single point with band energies, 5 runs (spin-polarised): from 9 s (28 atoms, 24 k-points, bands at 1 k-point) to 5.3 min (140 atoms, 6 k-points, bands at 17 k-points, cell with vacuum) on 16 vCPUs (AMD EPYC), summing to 10 min.", "HSE06 single point with band energies (28 atoms, 24 k-points, bands at 4 k-points, spin-polarised): 53 s on 16 vCPUs (AMD EPYC).", "HSE06 single point, 2 runs (56 atoms, spin-polarised, cell with vacuum): 53 min (4 k-points) and 59 min (6 k-points) on 16 vCPUs (AMD EPYC).", "HSE06 single point, unfinished (84 atoms, 4 k-points, spin-polarised, cell with vacuum): 5.2 h on 16 vCPUs (AMD EPYC).", "Together these used 134 vCPU-hours.", "These runs were for 3 cuts of its faces together."]}}